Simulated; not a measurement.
{"formula": "La2MgPt3P4", "space_group": "P-4m2", "property": "orbital make-up of the electronic states", "method": {"name": "r²SCAN, with Löwdin's projections of the states", "program": "our DFT code", "known_error": "In our tests on 61 crystals, our DFT code and VASP agreed within 0.05 eV on a centre and 1 point on a share nine times in ten, but another choice of orbitals often changes a share by 10 to 60% of itself, and typically moves a centre by 0.1 eV, or by 0.3 for an early metal's d and 0.7 for a metal's p."}, "notes": ["Our DFT code projects the states on free atoms' orbitals, made orthogonal by Löwdin's method, and our own script averages over energy, so counts and shares are approximate.", "A shell's centre is the mean energy of the middle 80% of its filled states, over all its element's atoms, and its marks are the means around their 10% and 90% points. Its count includes its share of the bonds, so a formally empty shell has one too.", "Energies are from the Fermi level, and states are counted down to −12 eV, or −17 for La 5d and P 3p. A shell may have gaps between its marks, so its centre is a mean and needn't be a level. Weight in a distant band can pull a mark far out, and the centre too.", "Densities of states are of both spins, and are converged to about 5%, except beside narrow peaks and in dips. Those at the Fermi level are averaged over about 0.1 eV, so beside a steep edge they take in its tail.", "The rest of the states lies in shells that aren't named, such as most elements' outer s, or in no orbital, as between the atoms. Most metals' empty p shells aren't projected on, so their neighbours' counts and shares take in part of that weight.", "The d shell of La is wide enough to take in part of the neighbours' states, so its weight in the filled states and at the Fermi level can be too high.", "The f shell of La is empty in the free atom, so its count is mixed in from other states, and its weight in the filled states and at the Fermi level depends much on the projection.", "These states are calculated without spin–orbit coupling, which would split Pt 5d."], "structure": {"cell": {"a": 4.338, "c": 9.848}, "sites": [["La", "2g", 0, 0.5, 0.2629], ["Mg", "1a", 0, 0, 0], ["Pt", "1b", 0.5, 0.5, 0], ["Pt", "2g", 0, 0.5, 0.6064], ["P", "1c", 0.5, 0.5, 0.5], ["P", "1d", 0, 0, 0.5], ["P", "2g", 0, 0.5, 0.859]], "relaxed_in": "r²SCAN", "starting_structure": "a calculated one from the Alexandria database"}, "values": {"filled_shells": {"La 5d": {"electrons_per_atom": 2.2, "centre_eV": -3.73, "lower_mark_eV": null, "upper_mark_eV": -1.0}, "La 4f": {"electrons_per_atom": 0.2, "centre_eV": -2.23, "lower_mark_eV": -5.9, "upper_mark_eV": -0.4}, "Pt 5d": {"electrons_per_atom": 8.8, "centre_eV": -4.52, "lower_mark_eV": -6.9, "upper_mark_eV": -2.1}, "P 3p": {"electrons_per_atom": 3.7, "centre_eV": -4.64, "lower_mark_eV": -7.5, "upper_mark_eV": -1.4}}, "states_at_the_fermi_level_per_eV_per_atom": 0.29, "mean_states_per_eV_per_atom_in_ranges_from_the_fermi_level": {"−1.5 to 0 eV": 0.3, "−0.3 to 0 eV": 0.21, "0 to 0.3 eV": 0.28, "0 to 1.5 eV": 0.53}, "shares_at_the_fermi_level_percent": {"P 3p": 31, "Pt 5d": 26, "La 5d": 22, "La 4f": 6, "the rest": 15}, "states_at_the_fermi_level_per_eV_per_atom_of_its_element": {"La 5d": 0.32, "La 4f": 0.094, "Pt 5d": 0.25, "P 3p": 0.22}}, "ground_state": {"method": "r²SCAN", "program": "our DFT code", "energy_above_hull_meV_per_atom": 123, "magnetic_order": "none"}, "notes_on_the_results": {"notes": ["Part of La 5d lies far down, among the s bands, which pull its lower mark down to −9.9 eV, so that isn't given as a value.", "Within 1.5 eV of the Fermi level the density of states, per eV and atom and averaged over about 0.1 eV, is highest (0.98) at +1.40 eV. Within 1.5 eV of the Fermi level it is lowest (0.19) at −0.20 eV."]}, "run_times": {"this_property": ["Our DFT code, r²SCAN single point with density of states (10 atoms, 256 k-points, 1,575-point k-mesh for the density of states): 17 s on 16 vCPUs (AMD EPYC)."]}}